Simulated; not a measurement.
{"formula": "Zr2NiP2", "space_group": "P6_3/mmc", "property": "phonon spectrum", "method": {"name": "harmonic phonons by finite displacements in r²SCAN", "program": "The DFT code for the forces and phonopy 4.13 for the interpolation, with our own scripts for the force constants and sums", "known_error": "In our tests on crystals that r²SCAN makes metals without moments, the entropy at 298 K was typically 2% from the measured one and at worst 13% too low (13 crystals), the highest optical frequency at Γ, without any longitudinal shift, typically 4% and at worst 14% (14), and the zone's boundary wasn't tested."}, "notes": ["The force constants are from frozen waves at 8 distinct wavevectors, on a superlattice that is at least 15 Å across.", "The electrons are smeared by 0.15 eV, which weakens any anomaly that comes from the Fermi surface.", "The sums over the modes are given whether or not the crystal survives to each temperature, and leave out anharmonicity, thermal expansion and the electrons' part.", "The k-points can move a metal's low modes far: in our tests a denser mesh raised one by half in one metal, and made a large imaginary one real in another.", "An instability that the Fermi surface causes between the calculated wavevectors could be missed, as could a weak one to a uniform strain.", "The Debye temperature is that of a Debye spectrum with the same mean frequency, and can lie far from the usual one, which rests on the sound waves.", "The dispersion's lines are in the reciprocal axes of the conventional cell, and run from Γ up to the wave that doubles the primitive cell. A point with * is interpolated, which is least sure for the lowest branches, and can make a real mode imaginary."], "values": {"has_imaginary_modes": false, "highest_frequency_cm-1": 443, "optical_frequencies_at_gamma_cm-1": [98, 98, 100, 100, 127, 144, 162, 162, 173, 173, 174, 195, 195, 203, 207, 278, 278, 345, 346, 364, 364, 365, 365, 426, 426, 427, 427], "frequencies_at_zone_boundary_cm-1": {"A": [52, 52, 52, 52, 73, 73, 138, 138, 138, 138, 171, 171, 188, 188, 188, 188, 205, 205, 278, 278, 345, 345, 365, 365, 365, 365, 426, 426, 426, 426], "M": [86, 123, 125, 133, 139, 142, 151, 155, 163, 169, 170, 171, 178, 178, 181, 198, 249, 250, 271, 273, 339, 341, 361, 362, 372, 376, 425, 428, 432, 433], "L": [100, 100, 136, 136, 137, 137, 159, 159, 160, 160, 171, 171, 178, 178, 192, 192, 250, 250, 272, 272, 340, 340, 362, 362, 374, 374, 427, 427, 432, 432]}, "dispersion_cm-1": {"(ζ, 0, 0)": {"ζ = 0": [0, 0, 0, 98, 98, 100, 100, 127, 144, 162, 162, 173, 173, 174, 195, 195, 203, 207, 278, 278, 345, 346, 364, 364, 365, 365, 426, 426, 427, 427], "ζ = 1/4": [88, 91, 100, 111, 122, 123, 125, 147, 166, 168, 175, 175, 176, 186, 189, 189, 224, 228, 261, 267, 343, 344, 363, 365, 368, 370, 430, 430, 431, 433], "ζ = 1/2": [86, 123, 125, 133, 139, 142, 151, 155, 163, 169, 170, 171, 178, 178, 181, 198, 249, 250, 271, 273, 339, 341, 361, 362, 372, 376, 425, 428, 432, 433]}, "(ζ, ζ, 0)": {"ζ = 0": [0, 0, 0, 98, 98, 100, 100, 127, 144, 162, 162, 173, 173, 174, 195, 195, 203, 207, 278, 278, 345, 346, 364, 364, 365, 365, 426, 426, 427, 427], "ζ = 1/3*": [90, 123, 133, 144, 144, 146, 146, 160, 160, 166, 166, 170, 175, 202, 210, 210, 244, 244, 270, 270, 339, 339, 367, 367, 368, 368, 403, 404, 443, 443], "ζ = 1/2": [86, 123, 125, 133, 139, 142, 151, 155, 163, 169, 170, 171, 178, 178, 181, 198, 249, 250, 271, 273, 339, 341, 361, 362, 372, 376, 425, 428, 432, 433]}, "(0, 0, ζ)": {"ζ = 0": [0, 0, 0, 98, 98, 100, 100, 127, 144, 162, 162, 173, 173, 174, 195, 195, 203, 207, 278, 278, 345, 346, 364, 364, 365, 365, 426, 426, 427, 427], "ζ = 1/4*": [26, 26, 38, 76, 76, 105, 120, 120, 154, 154, 159, 174, 180, 180, 193, 193, 204, 207, 278, 278, 345, 346, 364, 364, 365, 365, 426, 426, 427, 427], "ζ = 1/2": [52, 52, 52, 52, 73, 73, 138, 138, 138, 138, 171, 171, 188, 188, 188, 188, 205, 205, 278, 278, 345, 345, 365, 365, 365, 365, 426, 426, 426, 426]}}, "density_of_states": {"bin_width_cm-1": 25, "percent_of_modes": [0, 0, 1, 4, 8, 10, 14, 15, 2, 4, 8, 0, 0, 7, 13, 0, 3, 10]}, "mean_frequency_cm-1": 243, "mean_frequency_by_element_cm-1": {"Zr": 164, "Ni": 217, "P": 334}, "debye_temperature_of_the_mean_frequency_K": 465, "widest_gap_cm-1": 61, "branch_groups": [{"branches": 20, "range_cm-1": [0, 278], "kinetic_energy_percent": {"Zr": 56, "Ni": 26, "P": 17}}, {"branches": 2, "range_cm-1": [339, 346], "kinetic_energy_percent": {"P": 85, "Zr": 14}}, {"branches": 4, "range_cm-1": [361, 376], "kinetic_energy_percent": {"P": 89, "Zr": 11}}, {"branches": 4, "range_cm-1": [403, 443], "kinetic_energy_percent": {"P": 81, "Ni": 18}}], "zero_point_energy_meV_per_atom": 45.1, "vibrational_free_energy_meV_per_atom": {"50 K": 45, "100 K": 43, "200 K": 30, "298 K": 9, "600 K": -99, "1000 K": -300}, "vibrational_entropy_J_per_K_mol_atoms": {"50 K": 1.4, "100 K": 6.5, "200 K": 17.2, "298 K": 25.5, "600 K": 41.7, "1000 K": 54.2}, "isochoric_heat_capacity_J_per_K_mol_atoms": {"50 K": 3.9, "100 K": 11.4, "200 K": 19.1, "298 K": 21.9, "600 K": 24.1, "1000 K": 24.6}, "isochoric_specific_heat_at_298_K_J_per_g_K": 0.362, "mean_on_site_force_constant_N_per_m": {"Zr": 164, "Ni": 194, "P": 219}, "rms_displacement_along_one_axis_at_298_K_Å": {"Zr": 0.066, "Ni": 0.069, "P": 0.065}, "rms_displacement_along_one_axis_at_0_K_Å": {"Zr": 0.036, "Ni": 0.04, "P": 0.043}, "rms_displacement_by_axis_at_298_K_Å": {"Zr": {"c": 0.064, "perpendicular to c": 0.067}, "Ni": {"c": 0.085, "perpendicular to c": 0.06}, "P": {"c": 0.071, "perpendicular to c": 0.061}}}, "structure": {"cell": {"a": 3.753, "c": 13.162}, "sites": [["Zr", "4f", "1/3", "2/3", 0.6102], ["Ni", "2b", 0, 0, 0.25], ["P", "2a", 0, 0, 0], ["P", "2c", "1/3", "2/3", 0.25]], "relaxed_in": "r²SCAN", "starting_structure": "a calculated one from the Materials Project"}, "ground_state": {"method": "r²SCAN", "program": "dft", "energy_above_hull_meV_per_atom": 0, "magnetic_order": "none"}, "notes_on_the_results": {"notes": ["The zone's boundary is listed only where a wave doubles the cell. The softest mode there has 61% of its kinetic energy on Zr, 19% on P and 19% on Ni, and moves the atoms mostly perpendicular to c."]}, "run_times": {"this_property": ["r²SCAN single point (10 atoms, 768 k-points): 21 s on 4 vCPUs (AMD EPYC).", "r²SCAN single point, 41 runs: from 28 s (10 atoms, 768 k-points) to 2.7 min (40 atoms, 192 k-points) on 16 vCPUs (AMD EPYC), summing to 63 min.", "phonopy, phonon spectrum and thermal properties from given force constants (10 atoms): 1 s on 4 vCPUs (Intel Xeon).", "phonopy, phonon density of states from given force constants (10 atoms): 1 s on 4 vCPUs (Intel Xeon).", "phonopy, phonon dispersion from given force constants (10 atoms): 1 s on 4 vCPUs (Intel Xeon).", "Together these used 17 vCPU-hours."]}}